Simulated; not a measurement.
{"formula": "HfZr2NbN", "space_group": "P4/mmm", "property": "relaxed structure and formation energy", "method": {"name": "r²SCAN", "program": "dft", "known_error": "On compounds other than oxides and halides in our tests, it missed measured formation enthalpies by 0.06 eV per atom and volumes by 1.6% on average. Its competing phases and elements may have used any of our builds. Put on one zero, their energies agreed within 0.13 meV per atom in nine of ten, but about one magnetic run in fifty ended in another state."}, "notes": ["A learned potential took the relaxation's first steps, and DFT finished it. No distortion of lower symmetry was looked for, except any that an order of spins or orbitals brings, so the crystal may be unstable against one.", "The values with spin–orbit coupling rest on a further run, with no atom moved. All the others leave it out.", "The hull is built from a list of measured and predicted phases of these elements, in the same method. Most of those were relaxed by a learned potential and then loosely by DFT, which in a few left the potential's cell as it was.", "In our tests the cohesive energies of 22 transition metals missed by 0.4 eV per atom on average, and a compound carries its elements' errors in proportion.", "The states at the Fermi level are averaged over about 0.1 eV.", "The formation energy is relative to hcp Hf, ω-Zr (lower in r²SCAN than its usual form), bcc Nb and N₂ molecules.", "Our list of phases has no other structure of this formula, so none was compared."], "values": {"formation_energy_eV_per_atom": -0.76, "energy_above_hull_meV_per_atom": 76, "cohesive_energy_eV_per_atom": 6.55, "band_gap_eV": 0.0, "states_at_fermi_level_per_eV_per_atom": 0.56, "unenhanced_sommerfeld_coefficient_mJ_per_K2_per_mol_of_atoms": 1.33, "density_g_per_cm3": 8.63, "volume_Å3_per_atom": 18.0, "magnetic_order": "none", "formation_energy_with_spin_orbit_eV_per_atom": -0.761, "band_gap_with_spin_orbit_eV": 0.0, "states_at_fermi_level_with_spin_orbit_per_eV_per_atom": 0.57, "dimensions_of_bonding": 3, "is_polar": false, "nearest_neighbours_Å": {"Hf–N": 2.2, "Zr–N": 2.26, "Zr–Nb": 3.15}, "neighbours": {"Hf": "2 N at 2.20 Å (180° apart), 8 Zr at 3.15 Å and 4 Nb at 3.20 Å", "Zr": "2 N at 2.26 Å (180° apart), 4 Hf at 3.15 Å, 4 Nb at 3.15 Å and 4 Zr at 3.20 Å", "Nb": "8 Zr at 3.15 Å and 4 Hf at 3.20 Å [cuboctahedron]", "N": "2 Hf at 2.20 Å and 4 Zr at 2.26 Å [NHf₂Zr₄ octahedron]"}, "lowest_mixture_of_other_formulas": [{"formula": "Zr2N", "space_group": "P4_2/mnm", "share_of_atoms": 0.45, "formation_energy_eV_per_atom": -1.38, "structure_is_from": "the Materials Project"}, {"formula": "Hf3N", "space_group": "P6_322", "share_of_atoms": 0.2, "formation_energy_eV_per_atom": -1.051, "structure_is_from": "Alexandria"}, {"formula": "Nb", "share_of_atoms": 0.2}, {"formula": "HfZr2", "space_group": "P6/mmm", "share_of_atoms": 0.15, "formation_energy_eV_per_atom": -0.03, "structure_is_from": "OQMD"}], "energy_above_that_mixture_meV_per_atom": 76}, "structure": {"cell": {"a": 4.525, "c": 4.395}, "sites": [["Hf", "1a", 0, 0, 0], ["Zr", "2e", 0, 0.5, 0.5], ["Nb", "1c", 0.5, 0.5, 0], ["N", "1b", 0, 0, 0.5]], "relaxed_in": "r²SCAN", "before_relaxation": {"source": "a calculated one from the Alexandria database", "space_group": "P4/mmm", "cell": {"a": 4.546, "c": 4.394}, "sites": [["Hf", "1a", 0, 0, 0], ["Zr", "2e", 0, 0.5, 0.5], ["Nb", "1c", 0.5, 0.5, 0], ["N", "1b", 0, 0, 0.5]]}}, "notes_on_the_results": {"notes": ["No lower state came from starting with parallel or opposed spins."]}, "run_times": {"relaxation_and_ground_state": ["The learned potential PET-MAD, first guess at the structure, which DFT may not use (5 atoms): 13 s on 4 vCPUs (Intel Xeon).", "r²SCAN single point, 13 runs: from 5 s (5 atoms, 360 k-points, light settings) to 21 s (10 atoms, 192 k-points, spin-polarised, light settings) on 4 vCPUs (Intel Xeon), summing to 2.3 min.", "r²SCAN relaxation, 2 runs (5 atoms, 5 steps): 13 s (384 k-points) and 18 s (972 k-points) on 4 vCPUs (Intel Xeon).", "r²SCAN single point with band energies (5 atoms, 490 k-points, bands at 224 k-points): 11 s on 4 vCPUs (Intel Xeon).", "r²SCAN single point with density of states (5 atoms, 250 k-points, 2,000-point k-mesh for the density of states): 9 s on 4 vCPUs (Intel Xeon).", "r²SCAN+SOC single point with density of states (5 atoms, 250 k-points, 2,000-point k-mesh for the density of states): 6 s on 16 vCPUs (AMD EPYC).", "Together these used 15 vCPU-minutes."]}}